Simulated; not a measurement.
{"title": "Selective deposition: H₂ [hydrogen] on what MoO₂Br₂ [dibromodioxomolybdenum] leaves on amorphous SiO₂ with 4.1 OH per nm²", "notation": "A star marks what is bound to the surface. ·H marks a molecule or ligand that has taken up a hydrogen. ·H₂ marks one that has taken up two. Where an atom is called the face's, it may be the fragment's.", "series": [{"series": "Selective deposition: H₂ [hydrogen] on what MoO₂Br₂ [dibromodioxomolybdenum] leaves on each surface", "what_changes": "the surface"}, {"series": "Selective deposition: H₂ [hydrogen] on what each precursor leaves on amorphous SiO₂ with 4.1 OH per nm²", "what_changes": "the precursor"}, {"series": "Selective deposition: each co-reactant on what MoO₂Br₂ [dibromodioxomolybdenum] leaves on amorphous SiO₂ with 4.1 OH per nm²", "what_changes": "the co-reactant"}], "method": {"slab": "The slab was cut from a glass that the learned potential PET-MAD-S 1.6 quenched from the melt, and that r²SCAN+rVV10 relaxed to zero stress. Its lower part is held, and the cut bonds there are capped with H or OH. That potential chose which silanols to condense, and annealed the top, and r²SCAN+rVV10 then chose among several forms. It carries the product of the fastest first reaction that was found, O–H* + MoO₂Br₂ → O–MoO₂Br* + HBr. For this record DFT relaxed all but the 34 held atoms of the slab's 104 (MoSi₂₉H₁₁O₆₂Br), in a periodic cell of 12.05 by 12.04 Å at 91° (1.45 nm²) that is 27.5 Å high.", "dft": "Plane-wave PAW DFT, with a cutoff of 540 eV (around which the plane waves fade out), the Γ point alone, Gaussian smearing of 0.01 eV and a dipole correction. Each gas is one molecule in a box, at the same cutoff. Structures were converged on r²SCAN+rVV10's own forces, to 0.03 eV/Å unless a doubt says otherwise, by our optimiser, in which a learned potential only chooses the next point. Each energy is then a single point with a search for lower electronic states, magnetic ones included. The values in HSE06-D3(BJ), optB88-vdW, rev-vdW-DF2 and ωB97M-V are such single points on r²SCAN+rVV10's structures, and not those methods' own minima or saddles.", "search_for_poses": "The bound state is the lowest unreacted one that the searches for reactions met, so only places near the reacting sites were tried.", "search_for_reactions": "The sorts of reaction were chosen by rule, from the molecule's groups and the face's sites. Each was searched with the potential PET-MAD (PET-MAD-S 1.6, learned from r²SCAN without spin), with D3(BJ) added, from many docked starts at a few sites of each kind, by climbing from half-made bonds and by driving them. A second search with a learned potential proposed further paths. DFT followed the likeliest paths of the likeliest sorts, going by their tops and by how firmly their products are held. A product is its own path's, and a lower one may lie at another site. A saddle has a negative curvature in DFT, and was followed down on both sides. No barrier was searched for between the gas, the bound state and a path's own start. A lower path, or another reaction altogether, may exist.", "warnings": "The optimiser's points go through the program's interface for dynamics, which can warn of a trajectory's energy whenever the search jumps to an unrelated structure. A real change of electronic state at a given structure shows against its single point, and is then listed as a doubt.", "states": "All of these are r²SCAN+rVV10's, unless a key names another method. An atom's number is its place in the cell, and a bonded neighbour is any atom within about 1.3 times the sum of the covalent radii, which at a saddle can be a mere contact. Energies count from the surface before the step, with any arriving gas far away. An imaginary wavenumber is from DFT's curvature along a direction that the optimiser's model gave, so its size is a lower limit. A slab's gap and edges are those of the whole thin slab at its k-points, surface states and underside included, so they aren't the material's own. Where a molecule has no bound empty level, its LUMO is a state of its box. The dipole is the whole cell's, and is positive where its positive end is on top. Positions are those of the molecule and the atoms that hold it, with the vacuum along +z."}, "known_errors": ["This method's transition states missed our check against measurements: r²SCAN+rVV10 put 18 of 19, mostly of small molecules on silicon and metals, lower against the gas than experiments do, and was off by 0.38 eV on average (76% of their mean size, or 3.7 decades in a rate at 250 °C), and rev-vdW-DF2 by 0.30 eV (59%). A second check judged r²SCAN+rVV10's mean errors by pass marks that we fixed beforehand. Its measurements are mostly of small molecules, and its desorptions mostly of weakly bound ones, near 200 K. The 55 free-energy barriers to desorption from metals were 22% off, mostly too high, which passes, but is no better than guessing one value for all (rev-vdW-DF2 was 30% off, mostly too low, and misses). Without Au and Ag r²SCAN+rVV10's error is 32%, which would miss. The 31 on bare oxides and graphite were 18% off, which passes (rev-vdW-DF2 was 29% off, and misses). The 20 prefactors of desorption were 1.5 decades off, mostly too high, which only just passes, but is no better than guessing one value for all. The 16 free-energy barriers to a first reaction on metals were 26% off, mostly too low, which misses (rev-vdW-DF2 was 26% off, mostly too low, and misses). The 14 free-energy barriers to a layer's decomposition on metals were 51% off, mostly too high, which misses, and is no better than guessing one value for all (rev-vdW-DF2 was 50% off, and misses). The worst was four times too high, in a perfect layer that left its fragments no free site, and 3 more layers gave no value. The 10 chances that a precursor reacts at a collision were 4.2 decades off, too high in 8, which misses, and is no better than guessing one value for all (rev-vdW-DF2 was 4.0 decades off, too high in 8, and misses). About half of those references are our estimates from the dose that saturates a face, whereas the calculation is for its best site. The 12 chances that H₂ or CH₄ reacts at a collision with a metal were 1.6 decades off, too high in 12, which passes (rev-vdW-DF2 was 1.0 decades off, too high in 10, and passes). The 43 full layers' densities were 27% off, which misses. On metals the outcome was right for 42 of 43 molecules that react on heating, and 18 of 27 that leave whole, which misses. Another 5 of its slowest cases hadn't ended. No rate was checked for a precursor of Mo, Ru or Hf, on a native oxide, or for any precursor on a layer.", "In r²SCAN+rVV10, 39 bound states moved by 0.02 eV on average (1% of the binding), and by 0.2 eV at most. The tops of 34 fastest reactions moved by 0.11 eV (11% of the barrier): four were lower by 0.1 to 0.5 eV, and three were higher, the worst by 0.8 and 1.2 eV. Once a slower reaction's top fell by 0.5 eV, which made it the fastest. Both searches share their potentials and their rules for sites, so they can miss the same path.", "Outside the rates, energies are electronic ones, extrapolated to no smearing, with no zero-point, thermal or entropy terms and no spin–orbit coupling. They hold for this slab and coverage, and the slab's size wasn't varied for this case.", "The face is one ideal slab, without steps, defects or impurities other than any that its description names, and it carries one such molecule in each cell.", "These are calculated steps on ideal slabs, and no forecast of whether or where a film grows, even where the methods agree. A rule that we built on such steps called 22 of 50 published cases of selective deposition rightly (44%), where always saying “no selectivity” gets 25.", "The SiO₂ slab isn't in its lowest form. The values here count from the slab as it was prepared, unless they say otherwise."], "doubts": ["This is one patch of 1.5 nm² of one glass, whose sites differ from each other and from other patches'. It has strained small rings, and hollows about 5 Å deep."], "binding": {"value": {"quantity": "adsorption energy, which is negative where it binds. With its sign turned it's the barrier to desorption, if none lies in the way of adsorption", "eV": {"r²SCAN+rVV10": -0.13, "HSE06-D3(BJ)": -0.17, "optB88-vdW": -0.17, "rev-vdW-DF2": -0.15, "ωB97M-V": -0.14}, "agreement": "The slab's 5 methods with dispersion agree on the sign, and span 0.04 eV, or 31% of r²SCAN+rVV10's value."}, "held_by": "no bond or hydrogen bond, going by distances", "shortest_distances_Å": {"its H to the face's H": 2.07}, "states": {"the surface alone": {"bonded_neighbours_Å": {"H100": "O99 0.96"}, "bader_charges_e": {"H100": 0.62}, "gap_eV": {"r²SCAN+rVV10": 4.03, "HSE06-D3(BJ)": 4.92}, "band_edges_from_the_vacuum_eV": {"r²SCAN+rVV10": {"highest_filled": -7.62, "lowest_empty": -3.59}, "HSE06-D3(BJ)": {"highest_filled": -8.21, "lowest_empty": -3.29}}, "dipole_e_Å": -0.63}, "the free molecule": {"bonded_neighbours_Å": {"H105": "H106 0.74", "H106": "H105 0.74"}, "bader_charges_e": {"H105": 0.0, "H106": 0.0}, "homo_lumo_gap_eV": {"r²SCAN+rVV10": 10.91, "HSE06-D3(BJ)": 11.49}}, "the bound molecule": {"bonded_neighbours_Å": {"H100": "O99 0.96", "H105": "H106 0.75", "H106": "H105 0.75"}, "bader_charges_e": {"H100": 0.63, "H105": 0.0, "H106": 0.01, "sum over the atoms from the gas": 0.01}, "gap_eV": {"r²SCAN+rVV10": 4.01, "HSE06-D3(BJ)": 4.9}, "dipole_e_Å": -0.7}}, "vibrations": {"method": "r²SCAN+rVV10, harmonic, with imaginary wavenumbers written as negative", "moving_atoms": "H2", "zero_point_energy_less_the_reactants_eV": 0.06, "wavenumbers_per_cm": [4350, 465, 240, 195, 142, 79]}, "positions_Å": "O99 -0.97 5.26 15.81; H100 -0.23 4.65 15.90; H105 1.53 3.51 15.65; H106 0.99 3.00 15.60"}, "reactions": [{"sort": "transfer of its hydrogen to the fragment's Br", "equation": "MoO₂Br* + H₂ → MoHO₂* + HBr", "reacting_bonds": {"where_the_path's_search_began": "at the grafted Mo, with the molecule's hydrogen going straight to the Br", "bonds_to_form": ["H106–Br104", "Mo101–H105"], "bonds_to_break": ["H105–H106"], "bonds_free_to_break_or_stay": ["Mo101–Br104"]}, "outcome": "No saddle was found. The path rose to a shallow minimum 1.12 eV above its start. So as far as it was followed, the step needs only the rise to the products apart. The rest of the way to the gas wasn't calculated. The product has a lower form, which DFT relaxed from another start, and the way to it wasn't calculated.", "reference": "Its energies count from another form of the surface, 0.08 eV below the prepared one in r²SCAN+rVV10.", "values": [{"quantity": "reaction energy with all the products on the surface, from the reactants apart", "eV": {"r²SCAN+rVV10": 1.13, "HSE06-D3(BJ)": 1.01, "optB88-vdW": 1.12, "rev-vdW-DF2": 1.09, "ωB97M-V": 1.11}, "agreement": "The slab's 5 methods with dispersion agree on the sign, and span 0.12 eV, or 11% of r²SCAN+rVV10's value."}, {"quantity": "reaction energy with the by-product in the gas, from the reactants apart", "eV": {"r²SCAN+rVV10": 1.45, "HSE06-D3(BJ)": 1.31, "optB88-vdW": 1.44, "rev-vdW-DF2": 1.38, "ωB97M-V": 1.21}, "agreement": "The slab's 5 methods with dispersion agree on the sign, and span 0.24 eV, or 17% of r²SCAN+rVV10's value."}, {"quantity": "the same, with the product in its settled form", "eV": {"r²SCAN+rVV10": 1.07, "HSE06-D3(BJ)": 0.94, "optB88-vdW": 1.12, "rev-vdW-DF2": 1.04, "ωB97M-V": 0.86}, "agreement": "The slab's 5 methods with dispersion agree on the sign, and span 0.26 eV, or 24% of r²SCAN+rVV10's value."}, {"quantity": "desorption energy of the by-product, which includes the surface's relaxation afterwards, with no barrier searched for", "eV": {"r²SCAN+rVV10": 0.33, "HSE06-D3(BJ)": 0.3, "optB88-vdW": 0.32, "rev-vdW-DF2": 0.3, "ωB97M-V": 0.1}, "agreement": "The slab's 5 methods with dispersion agree on the sign, and span 0.23 eV, or 70% of r²SCAN+rVV10's value."}], "notes": ["The search met a form of the surface 0.08 eV below the one that it began from, and energies count from the lower. A state that doesn't share that form may be too high by about as much."], "states": [{"state": "the path's start", "is": "a minimum", "energy_eV": 0.01, "lengths_Å": {"H106–Br104": 4.49, "Mo101–H105": 3.78, "H105–H106": 0.74, "Mo101–Br104": 2.43}}, {"state": "the path's end", "is": "a minimum", "energy_eV": 1.13, "lengths_Å": {"H106–Br104": 1.49, "Mo101–H105": 1.76, "H105–H106": 1.32, "Mo101–Br104": 4.22}, "bonded_neighbours_Å": {"Mo101": "O103 1.68, O102 1.68, O98 1.90, O96 2.35, H105 1.76", "Br104": "H106 1.49", "H105": "Mo101 1.76", "H106": "Br104 1.49"}, "bader_charges_e": {"Mo101": 2.53, "Br104": -0.28, "H105": -0.34, "H106": 0.22}, "gap_eV": {"r²SCAN+rVV10": 4.33, "HSE06-D3(BJ)": 5.33}, "dipole_e_Å": -0.78}, {"state": "the surface after the step", "is": "a minimum", "lengths_Å": {"Mo101–H105": 1.72}, "bonded_neighbours_Å": {"Mo101": "O103 1.68, O102 1.69, O98 1.92, O96 2.41, H105 1.72", "H105": "Mo101 1.72"}, "bader_charges_e": {"Mo101": 2.5, "H105": -0.32}, "gap_eV": {"r²SCAN+rVV10": 4.46, "HSE06-D3(BJ)": 5.63}, "band_edges_from_the_vacuum_eV": {"r²SCAN+rVV10": {"highest_filled": -7.81, "lowest_empty": -3.35}, "HSE06-D3(BJ)": {"highest_filled": -8.6, "lowest_empty": -2.96}}, "dipole_e_Å": -0.62}, {"state": "the leaving gas", "is": "a molecule of HBr", "lengths_Å": {"H106–Br104": 1.42}, "bonded_neighbours_Å": {"Br104": "H106 1.42", "H106": "Br104 1.42"}, "bader_charges_e": {"Br104": -0.13, "H106": 0.13}, "homo_lumo_gap_eV": {"r²SCAN+rVV10": 6.8, "HSE06-D3(BJ)": 7.32}}, {"state": "the settled product", "bonded_neighbours_Å": {"Mo101": "O103 1.68, O102 1.70, O98 1.93, O96 2.22, H105 1.73", "H105": "Mo101 1.73"}, "bader_charges_e": {"Mo101": 2.54, "H105": -0.33}, "gap_eV": {"r²SCAN+rVV10": 4.63, "HSE06-D3(BJ)": 5.8}, "dipole_e_Å": -0.98}], "positions_Å": {"the surface after the step": "O96 8.20 5.20 15.67; O98 7.31 2.77 16.18; Mo101 6.23 4.27 16.68; O102 5.06 3.62 17.71; O103 5.40 5.06 15.45; H105 6.80 5.44 17.80"}}, {"sort": "transfer of its hydrogen to the fragment's O", "equation": "MoO₂Br* + H₂ → MoHOBr(OH)*", "reacting_bonds": {"where_the_path's_search_began": "at the grafted Mo, with the molecule's hydrogen going straight to the O", "bonds_to_form": ["H106–O103", "Mo101–H105"], "bonds_to_break": ["H105–H106"]}, "outcome": "One saddle was found on the path.", "doubts": ["Some of these results are doubtful; see the notes after them."], "values": [{"quantity": "barrier, from the bound molecule to the highest saddle", "eV": {"r²SCAN+rVV10": 1.43, "HSE06-D3(BJ)": 1.49, "optB88-vdW": 1.62, "rev-vdW-DF2": 1.52, "ωB97M-V": 1.57}, "agreement": "The slab's 5 methods with dispersion span 0.19 eV, or 13% of r²SCAN+rVV10's value."}, {"quantity": "energy of the highest saddle, from the reactants apart", "eV": {"r²SCAN+rVV10": 1.3, "HSE06-D3(BJ)": 1.32, "optB88-vdW": 1.44, "rev-vdW-DF2": 1.37, "ωB97M-V": 1.43}, "agreement": "The slab's 5 methods with dispersion agree on the sign, and span 0.14 eV, or 11% of r²SCAN+rVV10's value."}, {"quantity": "reaction energy with all the products on the surface, from the reactants apart", "eV": {"r²SCAN+rVV10": -0.04, "HSE06-D3(BJ)": -0.14, "optB88-vdW": 0.11, "rev-vdW-DF2": 0.07, "ωB97M-V": -0.17}, "agreement": "The slab's 5 methods with dispersion disagree on the sign, and span 0.28 eV, about a value near zero."}], "notes": ["HSE06-D3(BJ)'s values are less sure, since the program warned of the saddle (dispersion reference change)."], "states": [{"state": "the saddle", "is": "a saddle", "energy_eV": 1.3, "lengths_Å": {"H106–O103": 1.25, "Mo101–H105": 1.86, "H105–H106": 1.08}, "angles_deg": {"H105–H106–O103": 139, "H106–H105–Mo101": 74}, "imaginary_wavenumber_per_cm": 1530, "bonded_neighbours_Å": {"Mo101": "O102 1.67, O103 1.79, O98 1.86, O96 2.43, H105 1.86, H106 1.87, Br104 2.60", "O103": "H106 1.25, Mo101 1.79", "H105": "Mo101 1.86", "H106": "O103 1.25, Mo101 1.87"}, "bader_charges_e": {"Mo101": 2.57, "O103": -0.87, "H105": -0.3, "H106": 0.4, "sum over the atoms from the gas": 0.1}, "gap_eV": {"r²SCAN+rVV10": 3.12, "HSE06-D3(BJ)": 4.03}, "dipole_e_Å": -0.76}, {"state": "the path's end", "is": "a minimum", "energy_eV": -0.04, "lengths_Å": {"H106–O103": 0.98, "Mo101–H105": 1.7, "H105–H106": 2.57}, "bonded_neighbours_Å": {"Mo101": "O102 1.66, O103 1.84, O98 1.90, O96 2.52, H105 1.70, Br104 2.57", "O103": "H106 0.98, Mo101 1.84", "H105": "Mo101 1.70", "H106": "O103 0.98"}, "bader_charges_e": {"Mo101": 2.51, "O103": -1.07, "H105": -0.27, "H106": 0.66, "sum over the atoms from the gas": 0.38}, "gap_eV": {"r²SCAN+rVV10": 2.91, "HSE06-D3(BJ)": 3.87}, "dipole_e_Å": -0.86}], "notes_on_the_results": {"doubts": ["Another proposed path, which might be lower, came to nothing in DFT. The path has a hump, at which no saddle was found."]}}], "other_sorts_that_were_searched": [{"sort": "addition of its H–H to the fragment's oxygen", "equation": "MoO₂Br* + H₂ → (MoO₂Br·H₂)*, with its H–H bond parted", "outcome": "The potential ranked it behind those above, so DFT didn't follow it."}], "rates": {"about": "Rates are by transition-state theory, from each named method's energies on r²SCAN+rVV10's structures, with a value for each temperature. The spread is the range of the methods' logarithms. rev-vdW-DF2 and optB88-vdW are close kin, so their agreement shows little. Gases are ideal, with their translation, rigid rotation, symmetry number and spin. Calculated vibrations are r²SCAN+rVV10's harmonic ones, of the whole molecule and of the surface's light atoms that it engages. A small imaginary one counts as real, and any under 50 cm⁻¹ is raised to that. Estimated vibrations come from a rule of ours, which turns a gas's rigid motions into soft vibrations and is fitted to calculated ones, so their prefactors are only typical ones. On 919 calculated states, most of them outside that fit, it misses the free energy's thermal part by 12% on average (about 13-fold in a rate at 280 °C), and by far more with bulky ligands, so it's shifted to match a like calculated state where there is one. Where H₂ meets a precursor's fragment, the estimate for a top or an added product is instead the median of the like calculated ones, which misses those by 7% on average. Every site is taken to cover 0.2 nm², to match the calculated one, to ignore its neighbours and to trap each molecule that strikes it while it's empty. Desorption follows from that by detailed balance. “At once” marks a constant over kT/h, about 10¹³ s⁻¹, where this theory fails and no spread is given. A reaction's rate is how fast an unreacted site is converted for good, if that were its only reaction. A product can fall back until its by-product leaves, or until a further step uses it up, which is assumed to take a second. Only the time that a site spends unreacted is counted, so a rate can exceed that step's. The rate includes the wait for a molecule, so it can't exceed the collisions, and methods that all reach that limit may still differ on the barrier. Tunnelling, other conformers and a weakly bound molecule's free gliding are left out, so the spread isn't the whole error. These are single steps on an ideal face, and not rates of growth.", "celsius": [150, 250, 350, 450], "gas_pressure_Pa": 10, "log10_collisions_with_a_site_per_second": [5.3, 5.2, 5.2, 5.1], "the_whole_molecule": {"vibrations": "calculated", "entropy_of_adsorption_J_per_mol_K_at_250_C_and_1_bar": -77, "desorption": {"log10_prefactor_per_second_at_250_C": 13.0, "arrhenius_activation_energy_eV_at_250_C": {"r²SCAN+rVV10": 0.04, "rev-vdW-DF2": 0.06, "optB88-vdW": 0.08, "HSE06-D3(BJ)": 0.07, "ωB97M-V": 0.05}, "log10_rate_constant_per_second": {"r²SCAN+rVV10": [12.6, 12.7, 12.7, 12.7], "rev-vdW-DF2": [12.3, 12.5, 12.6, 12.6], "optB88-vdW": [12.1, 12.3, 12.4, 12.4], "HSE06-D3(BJ)": [12.1, 12.3, 12.4, 12.5], "ωB97M-V": [12.4, 12.6, 12.6, 12.7], "spread": [0.5, 0.4, 0.3, 0.3]}}, "log10_share_of_sites_taken_if_it_did_not_react": {"r²SCAN+rVV10": [-7.3, -7.5, -7.5, -7.6], "rev-vdW-DF2": [-7.1, -7.3, -7.4, -7.5], "optB88-vdW": [-6.8, -7.1, -7.2, -7.3], "HSE06-D3(BJ)": [-6.9, -7.1, -7.3, -7.3], "ωB97M-V": [-7.2, -7.4, -7.5, -7.5], "spread": [0.5, 0.4, 0.3, 0.3]}}, "reactions": [{"equation": "MoO₂Br* + H₂ → MoHO₂* + HBr", "note": "Its energy rises all the way to its products, with no transition state.", "vibrations": "calculated", "desorption_of_its_by_product": {"log10_prefactor_per_second_at_250_C": 15.1, "arrhenius_activation_energy_eV_at_250_C": {"r²SCAN+rVV10": 0.27, "rev-vdW-DF2": 0.24, "optB88-vdW": 0.26, "HSE06-D3(BJ)": 0.25}, "log10_rate_constant_per_second": {"r²SCAN+rVV10": [11.9, 12.5, 12.9, "at once"], "rev-vdW-DF2": [12.2, 12.8, "at once", "at once"], "optB88-vdW": [12.0, 12.6, 13.0, "at once"], "HSE06-D3(BJ)": [12.2, 12.8, "at once", "at once"], "ωB97M-V": ["at once", "at once", "at once", "at once"]}}, "log10_chance_that_a_colliding_molecule_reacts_before_it_leaves": {"r²SCAN+rVV10": [-17.0, -13.8, -11.7, -10.2], "rev-vdW-DF2": [-16.3, -13.2, -11.3, -9.8], "optB88-vdW": [-16.9, -13.7, -11.6, -10.2], "HSE06-D3(BJ)": [-15.4, -12.6, -10.7, -9.4], "ωB97M-V": [-15.7, -13.0, -11.1, -9.8], "spread": [1.6, 1.2, 1.0, 0.8]}, "log10_rate_per_site_per_second_if_it_were_the_only_reaction": {"r²SCAN+rVV10": [-11.8, -8.6, -6.5, -5.1], "rev-vdW-DF2": [-11.0, -8.0, -6.1, -4.7], "optB88-vdW": [-11.6, -8.5, -6.5, -5.0], "HSE06-D3(BJ)": [-10.2, -7.4, -5.5, -4.2], "ωB97M-V": [-10.4, -7.8, -6.0, -4.7], "spread": [1.6, 1.2, 1.0, 0.9]}}, {"equation": "MoO₂Br* + H₂ → MoHOBr(OH)*", "note": "By r²SCAN+rVV10 at 250 °C its product mostly falls back, so its rate rests on the assumed further step, and would be higher if that is quicker.", "vibrations": "calculated and estimated", "over_its_transition_state_from_the_bound_molecule": {"log10_prefactor_per_second_at_250_C": 10.6, "log10_rate_constant_per_second": {"r²SCAN+rVV10": [-6.1, -2.9, -0.7, 0.8], "rev-vdW-DF2": [-7.1, -3.7, -1.4, 0.2], "optB88-vdW": [-8.3, -4.6, -2.2, -0.5], "HSE06-D3(BJ)": [-6.7, -3.4, -1.2, 0.4], "ωB97M-V": [-7.7, -4.2, -1.8, -0.1], "spread": [2.2, 1.7, 1.5, 1.3]}}, "log10_rate_per_site_per_second_if_it_were_the_only_reaction": {"r²SCAN+rVV10": [-13.4, -11.6, -11.4, -11.3], "rev-vdW-DF2": [-14.2, -12.6, -12.3, -12.1], "optB88-vdW": [-15.1, -13.1, -12.7, -12.4], "HSE06-D3(BJ)": [-13.6, -10.9, -10.6, -10.6], "ωB97M-V": [-14.9, -11.6, -10.4, -10.4], "spread": [1.7, 2.2, 2.3, 2.0]}}]}, "notes_on_the_results": {"doubts": ["The fragment is taken as given. By r²SCAN+rVV10 at 250 °C and 10 Pa it forms at 10^-0.5 s⁻¹ for each site."]}, "run_times": ["r²SCAN+rVV10 relaxation, with the learned potential PET-MAD choosing the steps, 10 runs (104 to 106 atoms): 39 to 331 s each on 16 vCPUs (AMD EPYC, Intel Xeon).", "r²SCAN+rVV10 single point, with a search for lower electronic states, 15 runs (104 to 106 atoms): 54 to 491 s each on 16 vCPUs (AMD EPYC, Intel Xeon).", "r²SCAN+rVV10 relaxation of a molecule in the DFT code, with the learned potential PET-MAD choosing the steps, 2 runs (2 atoms): 13 to 15 s each on 8 vCPUs (AMD EPYC).", "r²SCAN+rVV10 single point of a molecule in the DFT code, with a search for lower electronic states, 2 runs (2 atoms): 15 to 18 s each on 8 vCPUs (AMD EPYC).", "search for the step's paths with the learned potential PET-MAD and D3(BJ), 3 runs (106 atoms): 934 to 2,242 s each on 16 vCPUs (Intel Xeon).", "first guesses at the step's saddles with the learned potential PET-MAD and D3(BJ), 3 runs (106 atoms): 245 to 327 s each on 16 vCPUs (Intel Xeon).", "searches for saddles and their ends with a learned potential, and not DFT, 9 runs (106 atoms): 5 to 65 s each on one shared H100.", "turning groups about their bonds, with no energies, 3 runs: 2 s each on 4 vCPUs (Intel Xeon).", "checks of the proposed structures with the learned potential PET-MAD and D3(BJ), 3 runs (106 atoms): 139 to 250 s each on 8 vCPUs (AMD EPYC).", "r²SCAN+rVV10 search for saddles and their ends in the DFT code, with the learned potential PET-MAD choosing the steps, 2 runs (106 atoms): 2,276 to 3,971 s each on 32 vCPUs (AMD EPYC, Intel Xeon).", "anneals by molecular dynamics, and relaxations with a learned potential, and not DFT, 2 runs (104 to 106 atoms): 24 to 67 s each on one shared H100.", "rev-vdW-DF2 single point of a molecule in the DFT code, with a search for lower electronic states, 2 runs (2 atoms): 10 to 12 s each on 8 vCPUs (AMD EPYC).", "optB88-vdW single point of a molecule in the DFT code, with a search for lower electronic states, 2 runs (2 atoms): 10 to 12 s each on 8 vCPUs (AMD EPYC).", "HSE06-D3(BJ) single point of a molecule in the DFT code, with a search for lower electronic states, 2 runs (2 atoms): 9 to 11 s each on 8 vCPUs (AMD EPYC).", "ωB97M-V single point of a molecule in the DFT code, with a search for lower electronic states, 2 runs (2 atoms): 25 to 28 s each on 8 vCPUs (AMD EPYC).", "rev-vdW-DF2 single point, with a search for lower electronic states, 3 runs (104 atoms): 29 to 65 s each on 16 vCPUs (AMD EPYC, Intel Xeon).", "optB88-vdW single point, with a search for lower electronic states, 3 runs (104 atoms): 41 to 77 s each on 16 vCPUs (AMD EPYC, Intel Xeon).", "HSE06-D3(BJ) single point, with a search for lower electronic states (104 atoms): 20 s on one H100.", "ωB97M-V single point, with a search for lower electronic states (104 atoms): 38 s on one H100.", "rev-vdW-DF2 single points on 3 structures in the DFT code, with a search for lower electronic states, 2 runs (106 atoms): 192 to 224 s each on 16 vCPUs (AMD EPYC).", "optB88-vdW single points on 3 structures in the DFT code, with a search for lower electronic states, 2 runs (106 atoms): 117 to 312 s each on 16 vCPUs (AMD EPYC, Intel Xeon).", "HSE06-D3(BJ) single points on 3 structures in the DFT code, with a search for lower electronic states (106 atoms): 46 s on one H100.", "ωB97M-V single points on 3 structures in the DFT code, with a search for lower electronic states (106 atoms): 119 s on one H100.", "HSE06-D3(BJ) single point, with a search for lower electronic states, 2 runs (104 atoms): 262 to 340 s each on 16 vCPUs (Intel Xeon).", "ωB97M-V single point, with a search for lower electronic states, 2 runs (104 atoms): 777 to 1,276 s each on 16 vCPUs (AMD EPYC, Intel Xeon).", "HSE06-D3(BJ) single points on 3 structures in the DFT code, with a search for lower electronic states (106 atoms): 512 s on 16 vCPUs (AMD EPYC).", "ωB97M-V single points on 3 structures in the DFT code, with a search for lower electronic states (106 atoms): 5,042 s on 16 vCPUs (Intel Xeon).", "r²SCAN+rVV10 force constants by finite differences in the DFT code, 6 runs (104 to 106 atoms): 57 to 432 s each on 16 vCPUs (AMD EPYC, Intel Xeon).", "r²SCAN+rVV10 force constants by finite differences in the DFT code, 2 runs (2 atoms): 25 to 86 s each on 8 vCPUs (AMD EPYC, Intel Xeon)."]}